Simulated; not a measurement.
{"formula": "RuSb2", "space_group": "Pnnm", "property": "relaxed structure and ground state", "method": {"name": "HSEsol", "program": "dft", "in_general": "The crystal is relaxed with density functional theory in a plane-wave PAW code, using HSEsol, a hybrid of PBEsol with a quarter of exact exchange at short range, with spin. DFT starts from a learned potential's guess (PET-MAD or PET-OMat) where that lies near the starting structure, and from the starting structure too where the guess goes far. A few collinear magnetic orders are tried wherever a moment survives, and the relaxation keeps the starting symmetry unless such an order lowers it. All this is at 0 K, for perfectly ordered crystals, without zero-point energy, spin–orbit coupling, a Hubbard U or long-range dispersion forces. Here r²SCAN relaxes each crystal first and searches its magnetic orders. HSEsol then relaxes it again on a coarser k-mesh, and its energy is corrected to the usual mesh by the change that r²SCAN shows between the two. In HSE06, where we tested it, that leaves an error of about 2 meV per atom in an insulator, and up to 20 in a metal. Where both functionals give a crystal no moments and a gap of over 0.15 eV, and r²SCAN shows that the coarser mesh displaces its structure, that is corrected in the same way.", "caveats": ["HSEsol keeps HSE06's screening length, which HSE06's authors chose partly by its agreement with 13 solids' measured band gaps, and this crystal may have been among them."]}, "values": {"volume_Å3_per_atom": 20.55, "density_g_per_cm3": 9.28, "formation_energy_eV_per_atom": -0.453, "band_gap_eV": 0.46, "least_direct_gap_eV": 0.91, "magnetic_order": "none"}, "structure": {"cell": {"a": 5.903, "b": 6.629, "c": 3.151}, "sites": [["Ru", "2a", 0, 0, 0], ["Sb", "4g", 0.1819, 0.3586, 0]], "relaxed_in": "HSEsol", "starting_structure": "a measured one from the Crystallography Open Database", "before_relaxation": {"space_group": "Pnnm", "cell": {"a": 5.951, "b": 6.674, "c": 3.179}, "sites": [["Ru", "2a", 0, 0, 0], ["Sb", "4g", 0.1812, 0.359, 0]]}}, "measured": ["Measured at an unlisted temperature: a = 5.951 Å, b = 6.674 Å and c = 3.179 Å (Acta Chemica Scandinavica A 31, 253, 1977; COD 9009915). The relaxed volume is 2.3% smaller. In the measured cell, the relaxed fractional coordinates put every atom within 0.01 Å of its measured place."], "notes_on_the_results": {"notes": ["Relaxed RuSb₂: space group Pnnm, 6 atoms in the primitive cell, 20.55 Å³ per atom, 9.28 g/cm³", "Neighbours: Ru has 6 Sb (2 at 2.61 and 4 at 2.62 Å) and 2 Ru at 3.15 Å. Sb has 3 Ru (1 at 2.61 and 2 at 2.62 Å) and 3 Sb (1 at 2.85 and 2 at 3.15 Å).", "Formation energy: −0.453 eV per atom, from hcp Ru (space group P6_3/mmc) and rhombohedral Sb (space group R-3m).", "Magnetism: no moments. No lower state with moments came from a search in r²SCAN, or from a start with high spins in HSEsol.", "r²SCAN had relaxed the crystal to 21.50 Å³ per atom.", "Band gap (HSEsol): 0.46 eV, indirect, from the zone-boundary point k = (0.5, 0.5, 0.5) to a point near k = (0, 0, 0.28). The least direct gap is 0.91 eV, at a point near k = (0, 0.3, 0.27). On this structure r²SCAN's gap is 0.13 eV, and its least direct gap is 0.61 eV. Here k is in the reciprocal axes of the conventional cell."]}, "run_times": {"this_calculation": ["r²SCAN single point, 5 runs (6 atoms): from 3 s (72 k-points) to 11 s (72 k-points, spin-polarised) on 4 vCPUs (AMD EPYC), summing to 36 s.", "r²SCAN relaxation (6 atoms, 160 k-points, 6 steps): 28 s on 4 vCPUs (AMD EPYC).", "HSEsol single point, 3 runs (6 atoms, 72 k-points): from 59 s to 1.9 min (both of those: spin-polarised) on 16 vCPUs (AMD EPYC), summing to 4.1 min.", "HSEsol relaxation (6 atoms, 72 k-points, 7 steps): 2.9 min on 16 vCPUs (Intel Xeon).", "r²SCAN single point with band energies, 3 runs (6 atoms, 200 k-points): from 5 s (bands at 30 k-points) to 14 s (bands at 22 k-points) on 4 vCPUs, summing to 31 s.", "HSEsol single point with band energies, 3 runs (6 atoms, 162 k-points): from 63 s (bands at 8 k-points) to 2.4 min (bands at 21 k-points) on 16 vCPUs (AMD EPYC), summing to 5.5 min.", "Together these used 3.4 vCPU-hours."]}}